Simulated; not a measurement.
{"formula": "CdMn(CO3)2", "space_group": "R-3", "property": "band gap", "method": {"name": "HSE06, without phonons or spin–orbit coupling", "program": "dft"}, "notes": ["Whether the gap is direct is judged in the zone of the magnetic cell, which is twice as large as the crystal's primitive cell and folds its bands.", "Excitations within a partly filled d shell can absorb light far below this gap.", "The remaining notes are on the crystal's structure and ground state.", "r²SCAN+U can choose the wrong magnetic order, or give one to a crystal that really has none."], "values": {"band_gap_eV": 4.5, "gap_type": "indirect", "least_direct_gap_eV": 4.56, "sizes_of_the_largest_moments_within_atomic_spheres_μB": {"Mn": 4.31}}, "structure": {"cell": {"a": 4.864, "c": 15.935}, "sites": [["Cd", "3a", 0, 0, 0], ["Mn", "3b", 0, 0, 0.5], ["C", "6c", 0, 0, 0.2477], ["O", "18f", 0.0156, 0.2718, 0.2478]], "relaxed_in": "r²SCAN+U (U = 1.7 eV on Mn)", "starting_structure": "a calculated one from the Open Quantum Materials Database"}, "ground_state": {"method": "r²SCAN+U", "program": "dft", "energy_above_hull_meV_per_atom": 0, "band_gap_eV": 3.36, "magnetic_order": "antiferromagnetic"}, "notes_on_the_results": {"on_the_method": {"known_error": "We have no test on such salts of divalent manganese, and in our tests on ten ionic halides without moments, to which it gave 4 to 6 eV, HSE06 was 1.1 to 2.6 eV narrower than the measured band gap."}}, "run_times": {"this_property": ["HSE06 single point with band energies (20 atoms, 24 k-points, bands at 6 k-points, spin-polarised): 38 s on 16 vCPUs (AMD EPYC)."]}}